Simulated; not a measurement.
{"formula": "Au3ZnSb2", "space_group": "I4/mmm", "property": "relaxed structure and formation energy", "method": {"name": "r²SCAN", "program": "dft", "known_error": "On compounds other than oxides and halides in our tests, it missed measured formation enthalpies by 0.06 eV per atom and volumes by 1.6% on average. Its competing phases and elements may have used any of our builds. Put on one zero, their energies agreed within 0.13 meV per atom in nine of ten, but about one magnetic run in fifty ended in another state."}, "notes": ["A learned potential took the relaxation's first steps, and DFT finished it. No distortion of lower symmetry was looked for, except any that an order of spins or orbitals brings, so the crystal may be unstable against one.", "The values with spin–orbit coupling rest on a further run, with no atom moved. All the others leave it out.", "The hull is built from a list of measured and predicted phases of these elements, in the same method. Most of those were relaxed by a learned potential and then loosely by DFT, which in a few left the potential's cell as it was.", "In our tests the cohesive energies of 22 transition metals missed by 0.4 eV per atom on average, and a compound carries its elements' errors in proportion.", "The states at the Fermi level are averaged over about 0.1 eV.", "A label such as Au1 counts that element's sites, in the structure's order.", "The formation energy is relative to fcc Au, hcp Zn and rhombohedral Sb.", "Our list of phases has no other structure of this formula, so none was compared."], "structure": {"cell": {"a": 3.975, "c": 16.618}, "sites": [["Au", "2a", 0, 0, 0], ["Au", "4e", 0, 0, 0.3412], ["Zn", "2b", 0, 0, 0.5], ["Sb", "4e", 0, 0, 0.1623]], "relaxed_in": "r²SCAN", "before_relaxation": {"source": "a calculated one from the Alexandria database", "space_group": "I4/mmm", "cell": {"a": 4.02, "c": 16.739}, "sites": [["Au", "2a", 0, 0, 0], ["Au", "4e", 0, 0, 0.3409], ["Zn", "2b", 0, 0, 0.5], ["Sb", "4e", 0, 0, 0.1637]]}}, "values": {"formation_energy_eV_per_atom": -0.007, "energy_above_hull_meV_per_atom": 111, "cohesive_energy_eV_per_atom": 2.81, "band_gap_eV": 0.0, "states_at_fermi_level_per_eV_per_atom": 0.41, "unenhanced_sommerfeld_coefficient_mJ_per_K2_per_mol_of_atoms": 0.97, "density_g_per_cm3": 11.38, "volume_Å3_per_atom": 21.88, "magnetic_order": "none", "formation_energy_with_spin_orbit_eV_per_atom": -0.006, "band_gap_with_spin_orbit_eV": 0.0, "states_at_fermi_level_with_spin_orbit_per_eV_per_atom": 0.4, "dimensions_of_bonding": 3, "is_polar": false, "nearest_neighbours_Å": {"Au–Zn": 2.64, "Au–Sb": 2.7}, "neighbours": {"Au1": "2 Sb at 2.70 Å and 4 Zn at 2.81 Å", "Au2": "1 Zn at 2.64 Å and 5 Sb (4 at 2.81 and 1 at 2.97 Å)", "Zn": "6 Au (2 at 2.64 and 4 at 2.81 Å) [octahedron]", "Sb": "6 Au (1 at 2.70, 4 at 2.81 and 1 at 2.97 Å) [octahedron, uneven bonds]"}, "shortest_distances_of_other_pairs_Å": {"Au–Au": 3.86, "Zn–Sb": 3.9, "Zn–Zn": 3.97, "Sb–Sb": 3.97}, "lowest_mixture_of_other_formulas": [{"formula": "AuSb2", "space_group": "Pa-3", "share_of_atoms": 0.5, "formation_energy_eV_per_atom": -0.059, "structure_is_from": "the Materials Project"}, {"formula": "Au5Zn3", "space_group": "Ibam", "share_of_atoms": 0.333, "formation_energy_eV_per_atom": -0.192, "structure_is_from": "the Materials Project"}, {"formula": "Au3Zn", "space_group": "Cmce", "share_of_atoms": 0.167, "formation_energy_eV_per_atom": -0.149, "structure_is_from": "the Materials Project"}], "energy_above_that_mixture_meV_per_atom": 111}, "notes_on_the_results": {"notes": ["No lower state came from starting with parallel spins."]}, "run_times": {"relaxation_and_ground_state": ["The learned potential PET-MAD, first guess at the structure, which DFT may not use (6 atoms): 11 s on 4 vCPUs (AMD EPYC).", "r²SCAN single point, 5 runs (6 atoms): from 8 s to 14 s (both of those: 243 k-points, spin-polarised, light settings) on 4 vCPUs (Intel Xeon), summing to 52 s.", "r²SCAN relaxation (6 atoms, 400 k-points, 5 steps): 20 s on 4 vCPUs (Intel Xeon).", "r²SCAN relaxation (6 atoms, 675 k-points, 5 steps): 12 s on 16 vCPUs (Intel Xeon).", "r²SCAN single point with band energies (6 atoms, 400 k-points, bands at 157 k-points): 32 s on 4 vCPUs (Intel Xeon).", "r²SCAN single point with density of states (6 atoms, 144 k-points, 1,152-point k-mesh for the density of states): 20 s on 4 vCPUs (Intel Xeon).", "r²SCAN+SOC single point with density of states (6 atoms, 144 k-points, 1,152-point k-mesh for the density of states): 15 s on 16 vCPUs (Intel Xeon).", "Together these used 16 vCPU-minutes."]}}